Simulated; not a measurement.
{"material": "amorphous Al₀.₉Ta₀.₁O₁.₆ on monolayer MoS₂", "family": "amorphous insulators on monolayer channels", "design": {"channel": "MoS2", "host": "Al", "guest": "Ta", "share": 0.1, "nitrogen": 0}, "what": "one cell of amorphous Al₀.₉Ta₀.₁O₁.₆", "formula": "Al41Ta5O74", "method": "Quenched from the melt with the learned potential PET-MAD, which also gave the vibrations, and relaxed with its cell in r²SCAN (our DFT code). The gap with vibrations is from one snapshot, so its difference from the gap at rest is noisy. A gap is at Γ. It passes over one filled level for every 20 anions, and up to as many empty ones that are spread over fewer than ten atoms. Our DFT code is version 0.2.0, and VASP is version 6.6.1, in our patched build r10. PET-MAD gives forces in two ways, as the gradient of its energy and by a quicker direct prediction, which needn't agree with it. This cell was quenched with the gradient, and the glasses in the method's own check against measurements with the direct forces. The optical permittivity is from r²SCAN in VASP.", "check_against_measurements": {"summary": "This method failed its check, against 20 barriers for holes by photoemission on MoS₂ and WS₂ of one or more layers. A change of insulator was 1.31 eV off (root mean square), where 0.5 was allowed and predicting no change gives 1.28. The values were 1.0 eV off, and the worst, one each of TiO₂ and ZnO, 2.5 eV. Three changes of channel on silica were 0.95 eV off, against 0.57. Six conduction edges by internal photoemission were from 0.4 eV too low to 1.4 eV too high. These figures are from before hydrogen was tethered to the anions in the melt. The channel's gap, which the barrier for electrons subtracts, is unchecked, as are the density, the permittivity and the bonds.", "properties": {}}, "caveats": ["By our own rule, a cell is partly crystallised if its cations' strongest Bragg peak is over half a perfect crystal's. Glassy ones have 0.15 to 0.4 of it, and some lie between.", "The hybrid's gaps of these glasses can miss those of real films by about 2 eV either way. Silica's is 9.9 eV against a measured 8.9 (Afanas'ev and Stesmans, 2000)."], "quench_ps": 14.1, "partly_crystallised": false, "density_g_cm3": 3.568, "optical_permittivity_zz": 2.748, "gap_ev": {"r2scan": 4.536, "hse06": 5.64, "dielectric_dependent_pbe0": 7.52, "dielectric_dependent_pbe0_with_vibrations": 7.176}, "cations": {"Al": {"anions_around": 4.415, "median_bond_angstrom": 1.792}, "Ta": {"anions_around": 5.6, "median_bond_angstrom": 1.946}}, "largest_force_left_ev_angstrom": 0.032, "structure_from_learned_potential": {"lattice_angstrom": [[11.374, 0.0, 0.0], [0.0, 11.374, 0.0], [0.0, 0.0, 11.374]], "sites_fractional": [["O", 0.4571, 0.8605, 0.0561], ["O", 0.3287, 0.1063, 0.4659], ["O", 0.1129, 0.4483, 0.3326], ["O", 0.9889, 0.7088, 0.6232], ["O", 0.3985, 0.8386, 0.5348], ["Al", 0.8589, 0.9345, 0.3027], ["Al", 0.0345, 0.3266, 0.5641], ["O", 0.7563, 0.3783, 0.6224], ["O", 0.9546, 0.2573, 0.262], ["O", 0.2222, 0.712, 0.7538], ["O", 0.421, 0.0886, 0.9197], ["O", 0.5527, 0.92, 0.3058], ["Al", 0.6572, 0.7999, 0.2866], ["O", 0.1524, 0.3489, 0.1134], ["Al", 0.8444, 0.3711, 0.7437], ["O", 0.3844, 0.0055, 0.6778], ["Al", 0.6842, 0.3313, 0.9963], ["O", 0.1077, 0.2076, 0.4738], ["O", 0.5352, 0.8819, 0.8094], ["Al", 0.6975, 0.7501, 0.5093], ["Al", 0.9108, 0.6567, 0.2338], ["Ta", 0.0093, 0.4128, 0.2106], ["Al", 0.5951, 0.3045, 0.2766], ["Al", 0.4686, 0.7058, 0.0106], ["Al", 0.804, 0.207, 0.2381], ["O", 0.2053, 0.7363, 0.2194], ["O", 0.7359, 0.0651, 0.2901], ["O", 0.977, 0.2894, 0.7108], ["Al", 0.4396, 0.5525, 0.2462], ["O", 0.7962, 0.6369, 0.5545], ["Ta", 0.1301, 0.9149, 0.9037], ["O", 0.9615, 0.0218, 0.3655], ["O", 0.2942, 0.284, 0.341], ["Al", 0.7662, 0.1375, 0.8406], ["O", 0.5266, 0.1746, 0.3391], ["Al", 0.2835, 0.3532, 0.2011], ["Ta", 0.1818, 0.6175, 0.3229], ["O", 0.366, 0.6376, 0.3561], ["O", 0.5452, 0.0693, 0.1176], ["O", 0.0626, 0.5899, 0.1665], ["Al", 0.7001, 0.0415, 0.1124], ["Al", 0.9885, 0.1637, 0.394], ["Al", 0.2641, 0.349, 0.7499], ["Al", 0.6781, 0.6211, 0.0862], ["O", 0.686, 0.2659, 0.1407], ["Al", 0.0548, 0.1993, 0.8109], ["O", 0.5312, 0.3836, 0.715], ["O", 0.7926, 0.7642, 0.7847], ["O", 0.3658, 0.2329, 0.7654], ["O", 0.8571, 0.0982, 0.1293], ["Al", 0.2808, 0.6181, 0.8658], ["O", 0.7358, 0.6769, 0.2222], ["Al", 0.6839, 0.0694, 0.6325], ["Al", 0.4435, 0.9354, 0.9219], ["Al", 0.9338, 0.0545, 0.0077], ["O", 0.2124, 0.3341, 0.6062], ["O", 0.9963, 0.6571, 0.3708], ["O", 0.9112, 0.2545, 0.4905], ["O", 0.085, 0.0282, 0.0124], ["O", 0.4517, 0.5958, 0.5818], ["Al", 0.5023, 0.8953, 0.647], ["Al", 0.7996, 0.6239, 0.7123], ["O", 0.3161, 0.6774, 0.0094], ["Al", 0.3115, 0.973, 0.5425], ["O", 0.2933, 0.9232, 0.8747], ["O", 0.1508, 0.3197, 0.8586], ["O", 0.4492, 0.6568, 0.8463], ["O", 0.5428, 0.2858, 0.9473], ["O", 0.5159, 0.429, 0.2801], ["O", 0.649, 0.5956, 0.7569], ["Al", 0.2519, 0.2422, 0.4841], ["O", 0.7172, 0.4824, 0.0171], ["O", 0.7032, 0.1509, 0.5073], ["O", 0.9638, 0.4217, 0.0223], ["Al", 0.8395, 0.8149, 0.0718], ["Al", 0.4435, 0.7039, 0.4698], ["O", 0.1623, 0.0919, 0.7906], ["O", 0.586, 0.7129, 0.407], ["Al", 0.4613, 0.9543, 0.1846], ["O", 0.3277, 0.4857, 0.7853], ["O", 0.8514, 0.6623, 0.0365], ["O", 0.7097, 0.0742, 0.9629], ["O", 0.6158, 0.7826, 0.6385], ["O", 0.5858, 0.985, 0.5474], ["Al", 0.3164, 0.0833, 0.7948], ["Al", 0.7657, 0.2919, 0.4982], ["O", 0.7328, 0.3076, 0.3468], ["Al", 0.6306, 0.7519, 0.8094], ["Al", 0.4692, 0.1788, 0.0384], ["Al", 0.5194, 0.253, 0.7933], ["Al", 0.9489, 0.6062, 0.5095], ["O", 0.1066, 0.784, 0.9923], ["O", 0.3389, 0.0237, 0.2336], ["O", 0.386, 0.2521, 0.143], ["Al", 0.374, 0.1498, 0.3083], ["Al", 0.1137, 0.4124, 0.9763], ["O", 0.1915, 0.6721, 0.4905], ["O", 0.8691, 0.517, 0.8062], ["Al", 0.1712, 0.6678, 0.0734], ["O", 0.9219, 0.8192, 0.2052], ["O", 0.6288, 0.1549, 0.7481], ["O", 0.7659, 0.8462, 0.3989], ["O", 0.5218, 0.6228, 0.1335], ["O", 0.7181, 0.8872, 0.1453], ["Al", 0.8622, 0.5248, 0.9651], ["Ta", 0.4915, 0.5388, 0.7251], ["O", 0.1726, 0.9145, 0.5686], ["O", 0.8841, 0.9108, 0.957], ["O", 0.876, 0.4978, 0.2395], ["Al", 0.6168, 0.0553, 0.3993], ["O", 0.2943, 0.508, 0.2058], ["O", 0.6275, 0.718, 0.9675], ["Al", 0.8748, 0.894, 0.7975], ["Ta", 0.1426, 0.7619, 0.6201], ["O", 0.0282, 0.8847, 0.7726], ["O", 0.9962, 0.4726, 0.5551], ["O", 0.7711, 0.2999, 0.8672], ["O", 0.9291, 0.138, 0.8786], ["O", 0.1577, 0.5541, 0.9469], ["O", 0.7964, 0.0137, 0.729]]}, "structure_after_r2scan": {"lattice_angstrom": [[11.837, 0.098, 0.244], [0.098, 11.324, -0.113], [0.244, -0.113, 11.099]], "sites_fractional": [["O", 0.459, 0.8589, 0.0528], ["O", 0.322, 0.1031, 0.4674], ["O", 0.118, 0.4446, 0.3333], ["O", 0.9908, 0.7216, 0.6074], ["O", 0.4101, 0.8388, 0.5277], ["Al", 0.866, 0.9164, 0.3027], ["Al", 0.0298, 0.3275, 0.5687], ["O", 0.7701, 0.4096, 0.6399], ["O", 0.9464, 0.2667, 0.2792], ["O", 0.2175, 0.7136, 0.7538], ["O", 0.4261, 0.0912, 0.9198], ["O", 0.5588, 0.9309, 0.3028], ["Al", 0.6604, 0.8154, 0.2869], ["O", 0.1534, 0.3434, 0.1145], ["Al", 0.8509, 0.3656, 0.7608], ["O", 0.3842, 0.0029, 0.6791], ["Al", 0.6793, 0.337, 0.0001], ["O", 0.0937, 0.2063, 0.4678], ["O", 0.5276, 0.875, 0.8042], ["Al", 0.7039, 0.7385, 0.502], ["Al", 0.9566, 0.6522, 0.2149], ["Ta", 0.0147, 0.4079, 0.2181], ["Al", 0.5963, 0.318, 0.2934], ["Al", 0.4602, 0.7033, 0.994], ["Al", 0.8, 0.2306, 0.2456], ["O", 0.2049, 0.7353, 0.2188], ["O", 0.7168, 0.1066, 0.2966], ["O", 0.9791, 0.291, 0.72], ["Al", 0.4347, 0.5495, 0.2386], ["O", 0.8034, 0.6287, 0.5418], ["Ta", 0.1232, 0.9179, 0.904], ["O", 0.9411, 0.0221, 0.3692], ["O", 0.2854, 0.282, 0.3461], ["Al", 0.7677, 0.1278, 0.8422], ["O", 0.5172, 0.194, 0.3543], ["Al", 0.2742, 0.3489, 0.2053], ["Ta", 0.191, 0.6166, 0.324], ["O", 0.3724, 0.6507, 0.3451], ["O", 0.5552, 0.073, 0.1143], ["O", 0.085, 0.578, 0.1599], ["Al", 0.707, 0.063, 0.1335], ["Al", 0.9726, 0.162, 0.4026], ["Al", 0.2593, 0.3423, 0.7486], ["Al", 0.6499, 0.6195, 0.0681], ["O", 0.6813, 0.2821, 0.1492], ["Al", 0.0524, 0.1935, 0.8153], ["O", 0.532, 0.3698, 0.7092], ["O", 0.7888, 0.744, 0.7697], ["O", 0.363, 0.2312, 0.7695], ["O", 0.8565, 0.1291, 0.1323], ["Al", 0.2818, 0.614, 0.8541], ["O", 0.7086, 0.717, 0.1677], ["Al", 0.6855, 0.0661, 0.6375], ["Al", 0.4348, 0.9346, 0.9192], ["Al", 0.9036, 0.0473, 0.0041], ["O", 0.1979, 0.3224, 0.6101], ["O", 0.0198, 0.6573, 0.366], ["O", 0.9004, 0.2538, 0.5102], ["O", 0.055, 0.023, 0.0124], ["O", 0.4617, 0.5859, 0.5631], ["Al", 0.5044, 0.8964, 0.6414], ["Al", 0.7846, 0.5802, 0.6972], ["O", 0.3139, 0.6821, 0.9995], ["Al", 0.3167, 0.968, 0.5425], ["O", 0.2873, 0.9352, 0.8873], ["O", 0.148, 0.3133, 0.86], ["O", 0.4403, 0.6454, 0.8327], ["O", 0.5445, 0.288, 0.9526], ["O", 0.5183, 0.4416, 0.2887], ["O", 0.6373, 0.5878, 0.7403], ["Al", 0.2341, 0.2301, 0.4842], ["O", 0.7223, 0.4871, 0.0199], ["O", 0.6917, 0.1735, 0.5277], ["O", 0.9694, 0.4162, 0.0271], ["Al", 0.833, 0.7997, 0.0857], ["Al", 0.4556, 0.7025, 0.4589], ["O", 0.1621, 0.0883, 0.7926], ["O", 0.5964, 0.7117, 0.3958], ["Al", 0.4715, 0.9577, 0.1814], ["O", 0.3256, 0.4789, 0.7677], ["O", 0.8911, 0.6548, 0.05], ["O", 0.7372, 0.0625, 0.9756], ["O", 0.6172, 0.7829, 0.6276], ["O", 0.588, 0.9939, 0.5475], ["Al", 0.3121, 0.0821, 0.8008], ["Al", 0.7632, 0.309, 0.5142], ["O", 0.7285, 0.3332, 0.3631], ["Al", 0.6341, 0.7488, 0.7905], ["Al", 0.4722, 0.1793, 0.0431], ["Al", 0.5136, 0.244, 0.7977], ["Al", 0.9557, 0.6093, 0.5037], ["O", 0.1112, 0.7864, 0.9937], ["O", 0.3518, 0.0292, 0.2311], ["O", 0.3843, 0.2531, 0.1482], ["Al", 0.3774, 0.1576, 0.3089], ["Al", 0.1154, 0.4129, 0.9786], ["O", 0.1986, 0.669, 0.4941], ["O", 0.8652, 0.5124, 0.8171], ["Al", 0.1774, 0.6697, 0.067], ["O", 0.9313, 0.8049, 0.2086], ["O", 0.6296, 0.1451, 0.7649], ["O", 0.7683, 0.8391, 0.399], ["O", 0.5048, 0.6053, 0.1093], ["O", 0.7602, 0.9201, 0.1789], ["Al", 0.8695, 0.5224, 0.9773], ["Ta", 0.4882, 0.5272, 0.7106], ["O", 0.1818, 0.9137, 0.5675], ["O", 0.8746, 0.889, 0.9582], ["O", 0.8933, 0.5113, 0.2481], ["Al", 0.6114, 0.0817, 0.4102], ["O", 0.297, 0.5016, 0.21], ["O", 0.6145, 0.7097, 0.947], ["Al", 0.8724, 0.8708, 0.7942], ["Ta", 0.1386, 0.7665, 0.6229], ["O", 0.0266, 0.8777, 0.7725], ["O", 0.9958, 0.4746, 0.5544], ["O", 0.7696, 0.2912, 0.8737], ["O", 0.9251, 0.127, 0.8674], ["O", 0.1673, 0.5491, 0.9418], ["O", 0.7925, 0.9993, 0.7272]]}, "run_times": ["r²SCAN and HSE06 on the channel in our DFT code, 2 runs (3 to 12 atoms): 8 to 30 s each on 16 vCPUs (AMD EPYC, Intel Xeon).", "melt and quench of the film with PET-MAD, 16 runs (142 atoms): 1,902 to 4,614 s each on 4 vCPUs (AMD EPYC).", "relaxation of the sheet on the film with PET-MAD and D3, 16 runs (178 atoms): 431 to 839 s each on 4 vCPUs (AMD EPYC).", "r²SCAN+rVV10 relaxation of the stack in our DFT code, 16 runs (178 atoms): 46 to 203 s each on 16 vCPUs (AMD EPYC, Intel Xeon).", "melt, quench and vibrations of the glass with PET-MAD, on its energy's gradient, 6 runs (120 atoms): 2,343 to 4,882 s each on 4 vCPUs (AMD EPYC, Intel Xeon).", "r²SCAN relaxation of the glass in our DFT code, 6 runs (120 atoms): 90 to 386 s each on 16 vCPUs (AMD EPYC, Intel Xeon).", "levels of the glass in our DFT code, once with HSE06 and twice with dielectric-dependent PBE0, 6 runs (120 atoms): 142 to 368 s each on 16 vCPUs (AMD EPYC)."]}